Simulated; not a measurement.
{"formula": "Rb2Cu2CrTe4", "space_group": "C2/m", "property": "altermagnetism and spin splitting", "method": {"name": "r²SCAN+rVV10", "program": "dft", "known_error": "Its classing of a given order agreed with a second analysis for all 137 antiferromagnets in our tests, so it is as sure as the calculated order and structure."}, "notes": ["The values leave out spin–orbit coupling.", "The remaining notes are on the crystal's structure and ground state.", "r²SCAN+rVV10 can give a metal moments that are too large, or that the real one lacks, and can choose the wrong order."], "caution": "The crystal's structure or ground state is in some doubt; see the notes after the results.", "values": {"is_altermagnet": false, "largest_spin_moment_within_a_sphere_μB": 3.19}, "structure": {"cell": {"a": 15.531, "b": 4.08, "c": 8.433, "beta": 109.3}, "sites": [["Rb", "4i", 0.1304, 0, 0.5604], ["Cu", "4i", 0.3053, 0, 0.0127], ["Cr", "2a", 0, 0, 0], ["Te", "4i", 0.1886, 0, 0.1744], ["Te", "4i", 0.4786, 0, 0.2068]], "relaxed_in": "r²SCAN+rVV10", "starting_structure": "a calculated one from the Alexandria database"}, "ground_state": {"method": "r²SCAN+rVV10", "program": "dft", "energy_above_hull_meV_per_atom": 2, "magnetic_order": "antiferromagnetic", "kind_of_order_is_decided_in_this_method": false}, "notes_on_the_results": {"notes": ["In the calculated order, spins are parallel out to 8.16 Å, and opposed in all of the Cr–Cr pairs at 8.43 Å and in all at 9.37 Å. The real crystal's pattern can be another.", "It isn't an altermagnet, since a translation takes one spin's atoms to the other's, which makes the two spins' bands the same at every k-point. None of the orders that were searched is one.", "The remaining notes are on the crystal's structure and ground state.", "The magnetic order is undecided, since the lowest states are too close to rank with confidence."]}}